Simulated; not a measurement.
{"formula": "Ba2Cu2SbO6", "space_group": "C2/m", "property": "relaxed structure and formation energy", "method": {"name": "r²SCAN", "program": "dft", "known_error": "On oxides and halides in our tests, it missed measured formation enthalpies by 0.07 eV per atom and volumes by 1% on average. Its competing phases and elements may have used any of our builds. Put on one zero, their energies agreed within 0.13 meV per atom in nine of ten, but about one magnetic run in fifty ended in another state."}, "notes": ["A learned potential took the relaxation's first steps, and DFT finished it. No distortion of lower symmetry was looked for, except any that an order of spins or orbitals brings, so the crystal may be unstable against one.", "The values with spin–orbit coupling rest on a further run, with no atom moved and the spins started along c. All the others leave it out.", "The hull is built from a list of measured and predicted phases of these elements, in the same method. Most of those were relaxed by a learned potential and then loosely by DFT, which in a few left the potential's cell as it was.", "In our tests the cohesive energies of 22 transition metals missed by 0.4 eV per atom on average, and a compound carries its elements' errors in proportion.", "The states at the Fermi level are averaged over about 0.1 eV.", "A label such as O1 counts that element's sites, in the structure's order.", "The formation energy is relative to bcc Ba, fcc Cu, rhombohedral Sb and O₂ molecules.", "Our list of phases has no other structure of this formula, so none was compared.", "r²SCAN binds monovalent Cu in oxides too weakly against divalent Cu and the metal, by about 0.1 eV for each Cu atom in our test against measurement. So it makes Cu₂O unstable against CuO and Cu, though the real one is stable.", "Without a U, r²SCAN can turn an insulating oxide or halide with moments into a metal.", "r²SCAN can give a metal moments that are too large, or that the real one lacks, and can choose the wrong order."], "caution": "Some of these results are doubtful; see the notes after them.", "structure": {"cell": {"a": 10.319, "b": 5.809, "c": 6.256, "beta": 120.52}, "sites": [["Ba", "4i", 0.2217, 0, 0.6878], ["Cu", "4i", 0.4307, 0, 0.2551], ["Sb", "2a", 0, 0, 0], ["O", "4i", 0.2211, 0, 0.1323], ["O", "8j", 0.0383, 0.233, 0.2631]], "relaxed_in": "r²SCAN", "before_relaxation": {"source": "a calculated one from the Alexandria database", "space_group": "R-3m", "cell": {"a": 6.004, "c": 16.217}, "sites": [["Ba", "6c", 0, 0, 0.2228], ["Cu", "6c", 0, 0, 0.4154], ["Sb", "3a", 0, 0, 0], ["O", "18h", 0.1506, 0.8494, 0.0794]]}}, "values": {"formation_energy_eV_per_atom": -1.84, "energy_above_hull_meV_per_atom": 65, "cohesive_energy_eV_per_atom": 4.7, "band_gap_eV": 0.0, "states_at_fermi_level_per_eV_per_atom": 0.38, "unenhanced_sommerfeld_coefficient_mJ_per_K2_per_mol_of_atoms": 0.89, "density_g_per_cm3": 6.37, "volume_Å3_per_atom": 14.68, "magnetic_order": "ferromagnetic", "kind_of_order_is_decided_in_this_method": false, "net_moment_μB_per_formula_unit": 1.0, "formation_energy_with_spin_orbit_eV_per_atom": -1.836, "band_gap_with_spin_orbit_eV": 0.0, "states_at_fermi_level_with_spin_orbit_per_eV_per_atom": 0.38, "dimensions_of_bonding": 3, "is_polar": false, "nearest_neighbours_Å": {"Cu–O": 1.89, "Sb–O": 1.99, "Ba–O": 2.71}, "neighbours": {"Ba": "9 O at 2.71 to 3.16 Å and 1 Cu at 3.08 Å [1 more O at 3.47 Å]", "Cu": "3 O at 1.89 Å and 1 Cu at 2.64 Å [CuO₃, with angles of 110 and 123°]", "Sb": "6 O (2 at 1.99 and 4 at 2.01 Å) [SbO₆ octahedron, angles 85 to 95°]", "O1": "1 Cu at 1.89 Å, 1 Sb at 1.99 Å (Cu–O–Sb 180°) and 3 Ba (1 at 2.78 and 2 at 3.06 Å)", "O2": "1 Cu at 1.89 Å, 1 Sb at 2.01 Å (Cu–O–Sb 131°) and 3 Ba (1 at 2.71, 1 at 2.80 and 1 at 3.16 Å)"}, "shortest_distances_of_other_pairs_Å": {"Cu–Sb": 3.56, "Ba–Sb": 3.69, "Ba–Ba": 3.94}, "lowest_mixture_of_other_formulas": [{"formula": "Ba4Sb2O9", "space_group": "P6_3/m", "share_of_atoms": 0.682, "formation_energy_eV_per_atom": -2.485, "structure_is_by_analogy": true}, {"formula": "CuO", "space_group": "C2/c", "share_of_atoms": 0.273, "formation_energy_eV_per_atom": -0.771, "structure_is_from": "the Materials Project"}, {"formula": "Cu", "share_of_atoms": 0.045}], "energy_above_that_mixture_meV_per_atom": 65}, "notes_on_the_results": {"notes": ["The crystal's relaxation began in space group R-3m with 11 atoms in the primitive cell, and didn't keep that symmetry.", "Through its 9 O, Ba shares faces with 1 Ba and 1 Sb, edges with 4 Ba, 3 Cu and 3 Sb, and corners with 6 Ba and 3 Cu. Through its 3 O, Cu shares edges with 3 Ba, and corners with 3 Ba and 3 Sb. Through its 6 O, Sb shares faces with 2 Ba, edges with 6 Ba, and corners with 6 Cu.", "The magnetic order is undecided, since the lowest states are too close to rank with confidence.", "Its Fermi level lies about 0.4 eV below a gap of about 0.7 eV, with 1 hole between them for every 11 atoms."]}, "run_times": {"relaxation_and_ground_state": ["The learned potential PET-MAD, first guess at the structure, which DFT may not use (11 atoms): 12 s on 4 vCPUs (AMD EPYC).", "r²SCAN single point, 5 runs (11 atoms, spin-polarised): from 11 s (4×4×4 k-mesh) to 27 s (196 k-points, light settings) on 4 vCPUs (AMD EPYC), summing to 1.7 min.", "r²SCAN single point, 4 runs (spin-polarised): from 15 s (22 atoms, 98 k-points, light settings) to 25 s (11 atoms, 784 k-points) on 16 vCPUs (AMD EPYC), summing to 80 s.", "r²SCAN relaxation (11 atoms, 320 k-points, spin-polarised, 7 steps): 58 s on 16 vCPUs (AMD EPYC).", "r²SCAN single point, 5 runs (11 atoms, light settings): from 10 s (196 k-points) to 27 s (5×5×5 k-mesh, spin-polarised) on 4 vCPUs (AMD EPYC), summing to 93 s.", "r²SCAN single point, 11 runs (spin-polarised): from 14 s (22 atoms, 108 k-points, light settings) to 74 s (22 atoms, 392 k-points) on 16 vCPUs (AMD EPYC), summing to 5.4 min.", "r²SCAN relaxation, 3 runs (spin-polarised): from 30 s (11 atoms, 576 k-points, 2 steps) to 56 s (22 atoms, 144 k-points, 12 steps) on 16 vCPUs (AMD EPYC), summing to 2.0 min.", "r²SCAN single point with band energies, 2 runs (11 atoms, 560 k-points, spin-polarised): 23 s (bands at 21 k-points) and 32 s (bands at 375 k-points) on 16 vCPUs (AMD EPYC).", "r²SCAN single point with density of states (11 atoms, 5×5×5 k-mesh, 10×10×10 k-mesh for the density of states, spin-polarised): 16 s on 16 vCPUs (AMD EPYC).", "r²SCAN+SOC single point with density of states (11 atoms, 5×5×5 k-mesh, 10×10×10 k-mesh for the density of states): 70 s on 16 vCPUs (AMD EPYC).", "Together these used 3.4 vCPU-hours."]}}